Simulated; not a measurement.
{"formula": "Ni2FeSe4", "space_group": "C2/m", "property": "Bader charges", "method": {"name": "r²SCAN, with Bader's analysis of the density", "program": "our DFT code", "known_error": "In our tests on over 100 crystals, our DFT code's and VASP's mean charges of an element differed by 0.01 e in the median, and by about 0.3 e at most, in perchlorates, where our DFT code's match a calculation with all the electrons."}, "notes": ["Sites are numbered by element in the order of the structure's list, and are given only where an element's atoms differ by 0.05 e or more.", "A Bader charge is not an oxidation state: in a salt it's usually smaller, and in an alloy it also counts how the atoms share the space.", "Our own script averages the atoms' charges, and gives any maximum of the density on a bond between two like atoms of a non-metal or metalloid to those atoms.", "Electrons between the atoms, as in an electride, count as an atom's unless the density has a maximum there.", "The remaining notes are on the crystal's structure and ground state.", "A real form can lie above another if it is made at high pressure or temperature. DFT can also misrank two forms, as r²SCAN puts rutile above anatase, and hcp Co above bcc.", "A non-collinear magnetic order, of which none was calculated, may be lower.", "Without a U, r²SCAN can turn an insulating sulfide or selenide with moments into a metal, as r²SCAN did GaV₄S₈ in our tests, though most such metals had no gap in HSE06 either.", "r²SCAN can give a metal moments that are too large, or that the real one lacks, and can choose the wrong order."], "structure": {"cell": {"a": 12.673, "b": 3.609, "c": 6.26, "beta": 119.18}, "sites": [["Ni", "4i", 0.2585, 0, 0.2729], ["Fe", "2a", 0, 0, 0], ["Se", "4i", 0.1265, 0, 0.4556], ["Se", "4i", 0.3645, 0, 0.0294]], "relaxed_in": "r²SCAN", "starting_structure": "a calculated one from the Materials Project"}, "values": {"mean_charges_e": {"Ni": 0.58, "Fe": 1.01, "Se": -0.54}, "charges_of_unlike_sites_e": {"Se1": -0.48, "Se2": -0.61}, "mean_basin_volumes_Å3": {"Ni": 10.8, "Fe": 10.8, "Se": 23.1}}, "ground_state": {"method": "r²SCAN", "program": "our DFT code", "energy_above_hull_meV_per_atom": 44, "magnetic_order": "ferrimagnetic"}, "notes_on_the_results": {"notes": ["The remaining notes are on the crystal's structure and ground state.", "The crystal lies 44 meV per atom above another structure of this formula, one built by analogy in space group Fd-3m."]}, "run_times": {"this_property": ["Our DFT code, r²SCAN single point with Bader charges (7 atoms, 768 k-points, spin-polarised): 35 s on 16 vCPUs (AMD EPYC)."]}}